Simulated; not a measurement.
{"formula": "C4H12AlF5N10", "space_group": "Fdd2", "property": "Bader charges", "method": {"name": "r²SCAN+rVV10, with Bader's analysis of the density", "program": "our DFT code", "known_error": "In our tests on over 100 crystals, our DFT code's and VASP's mean charges of an element differed by 0.01 e in the median, and by about 0.3 e at most, in perchlorates, where our DFT code's match a calculation with all the electrons."}, "notes": ["Sites are numbered by element in the order of the structure's list, and are given only where an element's atoms differ by 0.05 e or more.", "A Bader charge is not an oxidation state: in a salt it's usually smaller, and in an alloy it also counts how the atoms share the space.", "Our own script averages the atoms' charges, and gives any maximum of the density on a bond between two like atoms of a non-metal or metalloid to those atoms.", "The remaining notes are on the crystal's structure and ground state.", "The gap in r²SCAN+rVV10 is typically 20 to 30% too narrow, by our tests."], "structure": {"cell": {"a": 20.554, "b": 29.51, "c": 3.637}, "sites": [["Al", "8a", 0, 0, -0.0203], ["C", "16b", 0.0628, 0.1878, 0.7825], ["C", "16b", 0.0971, 0.1246, 0.5306], ["N", "16b", 0.0151, 0.1589, 0.8264], ["N", "16b", 0.0369, 0.1196, 0.6592], ["N", "16b", 0.0611, 0.2323, 0.8793], ["N", "16b", 0.1145, 0.168, 0.6044], ["N", "16b", 0.1174, 0.3436, 0.6128], ["H", "16b", 0.0133, 0.0901, 0.7254], ["H", "16b", 0.0252, 0.2388, 1.0636], ["H", "16b", 0.0701, 0.3489, 0.5383], ["H", "16b", 0.1045, 0.2465, 0.9572], ["H", "16b", 0.0943, 0.4332, 0.746], ["H", "16b", 0.1109, 0.0647, 0.267], ["F", "8a", 0, 0, 0.479], ["F", "16b", 0.0335, 0.4436, 0.4784], ["F", "16b", 0.0806, 0.0226, 0.9764]], "relaxed_in": "r²SCAN+rVV10", "starting_structure": "a measured one from the Crystallography Open Database"}, "values": {"mean_charges_e": {"Al": 2.64, "C": 1.7, "N": -1.14, "H": 0.52, "F": -0.87}, "charges_of_unlike_sites_e": {"C1": 1.64, "C2": 1.77, "N1": -0.81, "N2": -0.92, "N3": -1.26, "N4": -1.35, "N5": -1.35, "H1": 0.56, "H2": 0.44, "H3": 0.52, "H4": 0.51, "H5": 0.57, "H6": 0.53}, "mean_basin_volumes_Å3": {"Al": 3.0, "C": 4.6, "N": 15.0, "H": 2.5, "F": 14.6}}, "ground_state": {"method": "r²SCAN+rVV10", "program": "our DFT code", "energy_above_hull_meV_per_atom": 84, "magnetic_order": "none"}, "run_times": {"this_property": ["Our DFT code, r²SCAN+rVV10 single point with Bader charges (64 atoms, 80 k-points): 49 s on 16 vCPUs (AMD EPYC)."]}}